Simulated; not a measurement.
{"formula": "HfMn2Co9", "space_group": "R-3m", "property": "magnetocrystalline anisotropy and orbital moments", "method": {"name": "r²SCAN with spin–orbit coupling, in the projected form, by second variation, summed by tetrahedra, without the spins' canting", "program": "dft", "known_error": "On 20 ferromagnetic metals in our tests, given their measured structures and orders, it had the measured easy direction for 16 and the anisotropy constant within a factor of two for 10, but another order can reverse its sign. r²SCAN has no unique form for spins that can tilt. On 60 random magnets with small cells, in the DFT code but with smearing, older PAW data and coarser k-meshes, the spin–orbit part in its multicollinear form, which we trust less, differed from the projected form's by a median of 21%, and had the other sign for 6."}, "notes": ["The anisotropy field is 2K/M, the magnetic hardness is √(K/μ₀M²), and the bound on the energy product is for a coercivity as large as that field.", "With so heavy an element, second variation can be a third off a self-consistent result.", "The anisotropy is for 0 K, and includes the dipolar energy. We haven't tested the orbital moments against measurements.", "An element's sites are numbered as they come in the structure.", "The remaining notes are on the crystal's structure and ground state.", "r²SCAN puts the magnetic metals Cr, Fe and Co too low in energy beside many of their compounds, so one that has been made can seem unstable, most of all where that element is among its competing phases.", "r²SCAN can give a metal moments that are too large, or that the real one lacks, and can choose the wrong order."], "structure": {"cell": {"a": 4.73, "c": 23.141}, "sites": [["Hf", "3a", 0, 0, 0], ["Mn", "6c", 0, 0, 0.1458], ["Co", "3b", 0, 0, 0.5], ["Co", "6c", 0, 0, 0.3345], ["Co", "18h", 0.1637, 0.8363, 0.2478]], "relaxed_in": "r²SCAN", "starting_structure": "a calculated one from the Alexandria database"}, "values": {"anisotropy_constant_MJ_per_m3": 2.35, "anisotropy_energy_meV_per_magnetic_atom": 0.2, "easy_axis": "c", "direction_is_clear_of_the_k_point_error": true, "anisotropy_field_T": 3.4, "magnetic_hardness_parameter": 0.98, "bound_on_the_energy_product_kJ_per_m3": 610, "spin_magnetisation_T": 1.75, "orbital_moments_μB": {"spins along c": {"Hf": -0.023, "Mn": 0.016, "Co1": 0.084, "Co2": 0.12, "Co3": 0.095}, "spins along a": {"Hf": -0.046, "Mn": 0.014, "Co1": 0.07, "Co2": 0.089, "Co3": 0.084}}}, "ground_state": {"method": "r²SCAN", "program": "dft", "energy_above_hull_meV_per_atom": 72, "magnetic_order": "ferromagnetic"}, "notes_on_the_results": {"notes": ["Spin–orbit coupling is added to the collinear state by second variation. In r²SCAN the spin moments within atomic spheres are Hf −0.38, Mn 3.80, Co1 2.00, Co2 1.71, Co3 1.91 μB. The magnetic atoms are taken to be those of Mn, Co1, Co2 and Co3.", "The easy axis is c. Spins at right angles to it, along a, cost 0.199 meV per magnetic atom more, so K = 2.35 MJ/m³, to within about 0.13 from the k-points and how they are summed.", "In meV per magnetic atom, the energy along a less that along c is made of +0.188 from spin–orbit coupling in second variation with smearing, +0.021 from removing the smearing and −0.010 from the dipolar fields between the atoms (without a sample's shape). Half the change in each element's spin–orbit energy is Hf −0.034, Mn +0.013, Co +0.202. That splits what two elements cause together equally between them, and would add up to the first part if second order were exact.", "Orbital moments are means over a site's atoms, projected on orthogonalised (Löwdin) atomic orbitals, in second variation, and positive where parallel to the atom's spin.", "The dipolar part is summed over the spin density of the run without spin–orbit coupling. It leaves out each atom's field on itself, taking an atom to be all the points that lie nearest to it. With touching spheres as the atoms, it would be −0.009 meV per magnetic atom, in place of −0.010.", "In its projected form, r²SCAN sees the spin density only along the direction that is being tested, so a tilt of the spins away from that direction has no exchange field. Symmetry lets the spins cant when they lie along some of these directions. The projected form leaves out the energy of that canting, which can exceed the whole anisotropy, and reverse its sign.", "By the DFT code's own check, the state without spin–orbit coupling may be unstable. No lower one was sought, and it could have another anisotropy.", "The finest k-mesh has 2,048 points. The directions' energies are summed on it by tetrahedra, which have no smearing but converge more slowly with the k-mesh. The density, the spin and orbital moments and the elements' shares have a Gaussian smearing of 0.1 eV. The PAW data and the cutoff, of 561 eV, are the defaults of the DFT code."]}, "run_times": {"this_property": ["r²SCAN single point (12 atoms, 256 k-points, spin-polarised): 78 s on 4 vCPUs (Intel Xeon).", "NumPy and SciPy, dipolar sum over the spin density: 15 s on 4 vCPUs (Intel Xeon).", "r²SCAN single point with force-theorem magnetic anisotropy, continued from the converged state (12 atoms, 256 k-points, 2,048-point k-mesh for the non-self-consistent bands, spin-polarised): 12 min on 4 vCPUs (Intel Xeon).", "Together these used 55 vCPU-minutes."]}}